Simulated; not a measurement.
{"formula": "Pt3Cd", "space_group": "Cmmm", "property": "shifts of the vibrations at Γ with pressure", "method": {"name": "harmonic modes at Γ, from force constants by perturbation theory in r²SCAN, in cells with 2% less and more volume, with the shape and atoms relaxed", "program": "The DFT code, with our own scripts for the modes and their slopes", "known_error": "In our only test on a metal, Sb, the slope was nearly twice the measured one, while in 14 insulators without moments, half of 62 measured slopes, all under 10 cm⁻¹ per GPa, were met within 0.4."}, "notes": ["A Grüneisen parameter is −d ln ν/d ln V, and a slope is that times the frequency over the bulk modulus, both at zero pressure and 0 K.", "In our tests, two codes' Grüneisen parameters differed by up to 0.15 for lines above 170 cm⁻¹, and mostly by up to 0.4 for those from 90 to 150, and none under 90 was compared. For a line near 90 cm⁻¹ that pressure softens fast, they were −5.9 and −4.4.", "In our tests on 20 non-magnetic metals in r²SCAN, 1.5 times the k-points along each axis changed the highest line's Grüneisen parameter by 3% or less in 18, and by 10 and 14% in the other two.", "The k-points can move a metal's low modes far: in our tests a denser mesh raised one by half in one metal, and made a large imaginary one real in another.", "The values leave out spin–orbit coupling."], "caution": "Some of these results are doubtful; see the notes after them.", "structure": {"cell": {"a": 5.767, "b": 7.823, "c": 2.838}, "sites": [["Pt", "2a", 0, 0, 0], ["Pt", "4f", 0.25, 0.25, 0.5], ["Cd", "2b", 0.5, 0, 0]], "relaxed_in": "r²SCAN", "starting_structure": "a calculated one from the Materials Project"}, "values": {"highest_mode_slope_cm-1_per_GPa": 2.3, "highest_mode_gruneisen_parameter": 2.49, "least_gruneisen_parameter_of_modes_from_50_cm-1": 2.0, "modes": [{"frequency_cm-1": 73, "symmetry": "B3u", "allowed_in": "infrared", "gruneisen_parameter": 2.5, "slope_cm-1_per_GPa": 0.9, "kinetic_energy_and_motion": "Pt 78%, Cd 22%"}, {"frequency_cm-1": 76, "symmetry": "B2u", "allowed_in": "infrared", "gruneisen_parameter": 3.0, "slope_cm-1_per_GPa": 1.1, "kinetic_energy_and_motion": "Pt 72%, Cd 28%"}, {"frequency_cm-1": 89, "symmetry": "B1u", "allowed_in": "infrared", "gruneisen_parameter": 2.4, "slope_cm-1_per_GPa": 1.0, "kinetic_energy_and_motion": "Pt 58%, Cd 42%"}, {"frequency_cm-1": 92, "symmetry": "Au", "allowed_in": "neither Raman nor infrared", "gruneisen_parameter": 2.0, "slope_cm-1_per_GPa": 0.9, "kinetic_energy_and_motion": "Pt 100%"}, {"frequency_cm-1": 123, "symmetry": "B3u", "allowed_in": "infrared", "gruneisen_parameter": 2.5, "slope_cm-1_per_GPa": 1.4, "kinetic_energy_and_motion": "Pt 89%"}, {"frequency_cm-1": 128, "symmetry": "B1u", "allowed_in": "infrared", "gruneisen_parameter": 2.4, "slope_cm-1_per_GPa": 1.4, "kinetic_energy_and_motion": "Pt 58%, Cd 42%"}, {"frequency_cm-1": 167, "symmetry": "B2u", "allowed_in": "infrared", "gruneisen_parameter": 3.0, "slope_cm-1_per_GPa": 2.3, "kinetic_energy_and_motion": "Pt 100%"}, {"frequency_cm-1": 189, "symmetry": "B3u", "allowed_in": "infrared", "gruneisen_parameter": 2.68, "slope_cm-1_per_GPa": 2.4, "kinetic_energy_and_motion": "Cd 51%, Pt 49%"}, {"frequency_cm-1": 198, "symmetry": "B2u", "allowed_in": "infrared", "gruneisen_parameter": 2.49, "slope_cm-1_per_GPa": 2.3, "kinetic_energy_and_motion": "Cd 55%, Pt 45%"}], "bulk_modulus_GPa": 213, "percent_change_of_axes_for_1_percent_of_volume": {"a": 0.37, "b": 0.29, "c": 0.34}}, "ground_state": {"method": "r²SCAN", "program": "dft", "energy_above_hull_meV_per_atom": 0, "magnetic_order": "none"}, "notes_on_the_results": {"notes": ["If it's really a metal, free electrons largely hide the infrared lines.", "A separate calculation of its harmonic spectrum, by frozen waves, found no imaginary mode at its own wavevectors.", "The remaining notes are on the crystal's structure and ground state.", "Only estimates put some other structures of this formula higher, so one may still be lower. They rest partly on a stored DFT result in the DFT code's r²SCAN, and partly on a structure that a learned potential relaxed, and DFT didn't."]}, "run_times": {"this_property": ["r²SCAN relaxation in a fixed cell, 8 runs (4 atoms, 3,264 k-points, 1 step): 6 to 13 s each on 16 vCPUs, summing to 71 s.", "r²SCAN DFPT Γ-point phonons with their ground state, 3 runs (4 atoms, 3,072 k-points): 11 min each on 16 vCPUs (Intel Xeon), summing to 34 min.", "Together these used 9.3 vCPU-hours."]}}